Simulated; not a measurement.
{"formula": "Ta2O3(SeO4)2", "space_group": "R-3m", "property": "one free layer's structure and bands, and the energy to peel it off the crystal", "method": {"name": "r²SCAN+rVV10, with HSE06 for the gap that is marked so", "program": "dft", "known_error": "In our tests its exfoliation energies lay within the wide scatter of measurements for three crystals and 35% under the one measurement for a fourth, the gaps of 11 monolayers were on average a fifth narrower than tunnelling spectra give on a substrate (which itself narrows them), and the ionisation energies of three dichalcogenides were within 0.15 eV of the usual values on a substrate, so that with the narrow gaps their affinities came out 0.4 to 0.6 eV too large, while wide-gap BN's ionisation energy was 1.5 eV too small. Those tests were all without HSE06."}, "notes": ["The layer's other figures leave out spin–orbit coupling.", "The shortest contact between the crystal's layers is O–O.", "The layer was relaxed with about 14 Å of vacuum between its images, keeping its symmetry, and wasn't tested for distortions or unstable vibrations. Its cell is converged to about 0.3% by its stress, with any steps made between relaxations in fixed cells.", "The space group and the ground state are the bulk crystal's, as are the sizes of the errors in the later notes, though their warnings about the method hold for the layer too.", "The remaining notes are on the crystal's structure and ground state.", "In a wide-gap oxide of Ti, V, Nb, Ta, Mo or W, the gap in r²SCAN+rVV10 is typically 0 to 15% below the measured edge of absorption, by our tests."], "caution": "Some of these results are doubtful; see the notes after them.", "structure": {"free_layer": {"layer_group_in_its_standard_setting": "p-3m1", "cell": {"a": 5.44, "b": 5.44, "gamma": 120.0}, "columns": ["element", "x", "y", "height_Å"], "atoms": [["Ta", 0.6667, 0.3333, -1.05], ["Ta", 0.3333, 0.6667, 1.05], ["Se", 0.0, 0.0, -2.957], ["Se", 0.0, 0.0, 2.957], ["O", 0.0, 0.0, -4.535], ["O", 0.3235, 0.1618, -2.299], ["O", 0.8383, 0.1618, -2.299], ["O", 0.8383, 0.6765, -2.299], ["O", 0.0, 0.5, 0.0], ["O", 0.5, 0.0, 0.0], ["O", 0.5, 0.5, 0.0], ["O", 0.1618, 0.3235, 2.299], ["O", 0.1618, 0.8383, 2.299], ["O", 0.6765, 0.8383, 2.299], ["O", 0.0, 0.0, 4.535]], "relaxed_in": "r²SCAN+rVV10"}, "bulk_crystal": {"cell": {"a": 5.44, "c": 24.887}, "sites": [["Ta", "6c", 0, 0, 0.1246], ["Se", "6c", 0, 0, 0.3822], ["O", "6c", 0, 0, 0.3184], ["O", "9d", 0.5, 0, 0.5], ["O", "18h", 0.1619, 0.8381, 0.5923]], "relaxed_in": "r²SCAN+rVV10", "starting_structure": "a calculated one, made by putting other elements into a structure from the Materials Project or the Crystallography Open Database and relaxing it with the learned potential PET-OMat"}}, "values": {"exfoliation_energy_meV_per_Å2": 33.6, "exfoliation_energy_meV_per_atom": 57, "layer_band_gap_eV": 3.37, "layer_gap_is_direct": true, "layer_valence_top_at": "Γ", "layer_conduction_bottom_at": "Γ", "layer_band_gap_hse06_eV": 4.47, "layer_band_gap_with_spin_orbit_eV": 3.27, "layer_ionisation_energy_eV": 9.48, "layer_electron_affinity_eV": 6.11, "layer_magnetic_order": "none", "layer_thickness_between_outermost_nuclei_Å": 9.07, "layer_strain_when_freed_percent": 0.0, "layer_spacing_in_the_crystal_Å": 8.3, "shortest_contact_between_layers_Å": 3.1}, "ground_state": {"method": "r²SCAN+rVV10", "program": "dft", "energy_above_hull_meV_per_atom": 37, "magnetic_order": "none"}, "notes_on_the_results": {"notes": ["Where the edges lie is less sure than the gap, since other valleys may come close.", "In HSE06, by the DFT code, at the same positions and without spin–orbit coupling, the layer's gap is 4.47 eV, direct or nearly so. The crystal's gap in HSE06 is 4.45 eV.", "In the DFT code's r²SCAN+rVV10, the layer's gap is 3.27 eV with spin–orbit coupling and 3.37 eV without."]}, "run_times": {"this_property": ["r²SCAN+rVV10 single point, 7 runs (15 atoms): from 12 s (25 k-points, cell with vacuum) to 18 s (100 k-points) on 4 vCPUs (AMD EPYC), summing to 1.7 min.", "r²SCAN+rVV10 single point (15 atoms, 100 k-points): 7 s on 16 vCPUs (AMD EPYC).", "r²SCAN+rVV10 relaxation in a fixed cell (15 atoms, 25 k-points, cell with vacuum, 6 steps): 9 s on 16 vCPUs (AMD EPYC).", "r²SCAN+rVV10 single point with band energies, 2 runs (15 atoms, 25 k-points, bands at 33 k-points, cell with vacuum): 7 to 10 s each on 16 vCPUs (AMD EPYC).", "r²SCAN+rVV10 single point with band energies, 2 runs (15 atoms, 25 k-points, bands at 8 k-points, cell with vacuum): 13 to 14 s each on 4 vCPUs (AMD EPYC).", "HSE06 single point with band energies, 2 runs (15 atoms, bands at 1 k-point): 17 s (36 k-points) and 22 s (16 k-points, cell with vacuum) on 16 vCPUs (AMD EPYC).", "r²SCAN+rVV10+SOC single point with band energies (15 atoms, 16 k-points, bands at 6 k-points, cell with vacuum): 18 s on 16 vCPUs (AMD EPYC).", "Together these used 33 vCPU-minutes."]}}